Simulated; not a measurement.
{"formula": "Sr4Ag3Au", "space_group": "Pmm2", "property": "optical response and colour of a metal", "method": {"name": "r²SCAN", "program": "dft", "known_error": "In our tests on 21 metals, its reflectance near 633 nm missed the measured one by 4 percentage points in the median, but by 19 to 28 in copper, TiN and AuAl₂, and in an earlier test by 38 in VN."}, "notes": ["The spectrum is that of independent particles, without local fields or spin–orbit coupling. The free electrons' damping isn't calculated, but taken as 0.1 eV. The transitions between bands are smeared by 0.1 eV, and their lifetimes, which would smooth peaks and dips, are left out.", "A reflectance is a flat surface's at normal incidence, and the colour is that of its mirror reflection in daylight. They and ε are means over polarisations. The film is free-standing and has that mean ε, and the sunlight is AM1.5G. The sphere is far smaller than the wavelength, and a value for a range is a mean over photon energy.", "r²SCAN puts the filled d bands of Ag too high, so any transitions from them begin too low, in a true metal by some tenths of an eV.", "The lowest plasmon is taken as the first energy at which ε₁ rises through zero with an ε₂ under 2, or under 5 if that zero is sharp. The strongest peak of energy loss can lie far higher."], "values": {"unscreened_plasma_energy_of_free_electrons_eV": 4.15, "least_unscreened_plasma_energy_over_polarisations_eV": 3.43, "polarisation_of_plasmon_and_onset": "along b", "lowest_plasmon_eV": 7.38, "interband_onset_eV": null, "reflectance_percent": {"450 nm": 56, "550 nm": 56, "633 nm": 61, "650 nm": 61}, "permittivity_at_633_nm": {"ε1": -6.8, "ε2": 9.4}, "interband_ε2": {"0.5 eV": 23, "0.75 eV": 43, "1 eV": 25, "1.25 eV": 17, "1.5 eV": 12, "2 eV": 8.7, "3 eV": 4.2, "5 eV": 3.0}, "plasmonic_quality_−ε1/ε2_at_633_nm": 0.72, "colour_CIELAB": {"L*": 80, "a*": 2, "b*": 1, "C*": 2}, "sunlight_absorbed_by_an_opaque_piece_percent": 36, "daylight_through_a_10_nm_film_percent": 44, "width_of_hyperbolic_range_eV": 0.0, "absorption_of_a_small_sphere_in_water_um2_per_um3": {"400 to 700 nm": 40, "700 to 1350 nm": 7.7}, "mean_interband_ε2_from_800_to_2500_nm": 25}, "structure": {"cell": {"a": 4.402, "b": 4.756, "c": 11.859}, "sites": [["Sr", "1a", 0, 0, 0], ["Sr", "1b", 0, 0.5, 0.273], ["Sr", "1c", 0.5, 0, 0.4985], ["Sr", "1d", 0.5, 0.5, 0.7835], ["Ag", "1a", 0, 0, 0.7085], ["Ag", "1b", 0, 0.5, 0.5708], ["Ag", "1c", 0.5, 0, 0.208], ["Au", "1d", 0.5, 0.5, 0.0649]], "relaxed_in": "r²SCAN", "starting_structure": "a calculated one from the Open Quantum Materials Database"}, "ground_state": {"method": "r²SCAN", "program": "dft", "energy_above_hull_meV_per_atom": 1, "magnetic_order": "none"}, "notes_on_the_results": {"notes": ["The DFT code found the electrons' ground state again for the spectrum, with its own PAW datasets, at the structure that an earlier build had relaxed. The spectrum's ε₁ includes, at each photon energy, the part from the empty bands above those that are summed, and from the atoms' cores where their datasets allow that.", "The free electrons' plasma energy is 4.15 eV (4.0 along a, 4.9 along b and 3.4 along c). The plasmon is given for light polarised along b, where the crystal conducts best. That polarisation's ε₁ first rises through zero at 4.11 eV, but with an ε₂ of 2.1 that is too damped to count as a plasmon. With such a loss a zero counts only if its width is under a fifth of its energy, and this one's width is 1.64 eV. The lowest zero that is sharp, or has little loss, is the plasmon at 7.38 eV. By axis, the lowest plasmons are: 3.82 eV along a, 7.38 eV (a zero at 4.11 eV is too damped) along b and 7.76 eV (a zero at 0.56 eV is too damped) along c.", "Up to 8 eV, the mean ε₂ of the transitions between bands has local peaks of 44 at 0.8 eV and 3.5 at 5.3 eV. For light polarised along b, the ε₂ of the transitions between bands is already over 1 at 0.3 eV, the lowest energy that is looked at, so no onset is given. A clear window, in which it stays under 1 just above the plasmon, is looked for only where the plasmon lies under 5 eV.", "At 633 nm, depending on the polarisation, it reflects 60% along a, 63% along b and 59% along c, a contrast of 5 points by the unrounded values.", "Between 0.5 and 5 eV, a small sphere of it in water absorbs with its most prominent peak at 3.33 eV, where its cross-section for each volume is 121 μm² per μm³ and ε is −3.2 + 2.2i for the polarisation that absorbs most. The sphere's plasmon needs ε₁ near −3.5 and a small ε₂.", "From 5.32 eV to 6.58 eV, ε₁ is negative for one polarisation and positive for another, and that is the widest of several such stretches. But to count as hyperbolic it has to be larger in size than ε₂ in both, and no such range is 0.05 eV wide. Within that stretch it comes nearest at 5.64 eV, where ε is 0.92 + 3.4i along a, −0.41 + 2.8i along b and −0.10 + 3.0i along c.", "ε₁ only grazes zero at the plasmon of 7.38 eV, so a small change in ε₁ would remove that crossing. At energies just above the plasmon it stays under 0.02, and it turns negative again at 7.47 eV. Its widest positive stretch after that is from 8.05 eV to the spectrum's end, at 22.57 eV."]}, "run_times": {"this_property": ["r²SCAN single point with independent-particle optics (8 atoms, 240 k-points, 89 empty bands, k·p interpolation between 120 of the k-points): 1.8 min on 16 vCPUs (Intel Xeon)."]}}